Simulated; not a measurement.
{"formula": "Cu2MgSe2", "space_group": "P2_1", "property": "refractive index and optical absorption", "method": {"name": "r²SCAN by independent particles, moved to HSE06's gap, without excitons, local fields, phonons or spin–orbit coupling", "program": "dft", "known_error": "In our tests on 54 crystals with direct gaps over 1.2 eV, it missed the refractive index measured below the gap by 3% on average, while Abbe numbers were about a quarter too high, and absorption near the edge was often only half the measured."}, "notes": ["The onsets share the error of HSE06's gap. In our tests on 80 compounds of Cu or Ag, HSE06 missed the measured gap by 0.35 eV on average, and was usually too narrow.", "The remaining notes are on the crystal's structure and ground state.", "r²SCAN puts Cu's and Ag's filled d levels too high, so such a compound's gap is typically 0.6 to 1.1 eV too narrow, and can close."], "caution": "Some of these results are doubtful; see the notes after them.", "structure": {"cell": {"a": 4.159, "b": 4.16, "c": 12.29, "beta": 93.33}, "sites": [["Cu", "2a", 0.0754, 0, 0.0517], ["Cu", "2a", 0.1512, 0.8479, 0.468], ["Mg", "2a", 0.291, 0.9958, 0.7389], ["Se", "2a", 0.1827, 0.5001, 0.1385], ["Se", "2a", 0.3509, 0.4978, 0.6166]], "relaxed_in": "r²SCAN", "starting_structure": "a calculated one from the Alexandria database"}, "values": {"refractive_index_at_long_wavelengths": 2.51, "electronic_permittivity": 6.3, "refractive_index_at_589_nm": 2.74, "refractive_index_at_589_nm_by_polarisation": {"at 33° from a": 2.58, "along b": 2.72, "at 37° from c": 2.9}, "birefringence_at_long_wavelengths": 0.216, "birefringence_at_589_nm": 0.324, "abbe_number": null, "onset_of_direct_absorption_at_1_per_μm_eV": 1.31, "onset_above_band_gap_eV": 0.16, "onset_of_direct_absorption_at_10_per_μm_eV": 3.26, "direct_absorption_at_589_nm_per_μm": 2.0, "efficiency_of_an_ideal_solar_cell_0.5_μm_thick_by_direct_absorption_percent": 23.0}, "ground_state": {"method": "r²SCAN", "program": "dft", "energy_above_hull_meV_per_atom": 104, "magnetic_order": "none"}, "notes_on_the_results": {"notes": ["Every transition is moved up by 0.74 eV, which makes the least direct gap 1.25 eV, as in HSE06. The band gap in HSE06 is 1.15 eV, and without phonons nothing is absorbed between the two.", "The transition across r²SCAN's least direct gap, at Γ, is weak: its Kane energy 2|p|²/m is 0.59 eV, as a mean over polarisations. The first transition at that point whose mean Kane energy is 1 eV or more lies 0.93 eV higher.", "Some polarisation reaches 1 per μm at 1.25 eV, and at 2.18 eV all of them do, a spread of 0.92 eV. The first polarisation lies along b and the last at 37° from c, 90° apart.", "Up to 8 eV, the mean ε₂, smoothed by 0.1 eV, has peaks of 7.3 at 4.7 eV and 8.8 at 7.2 eV.", "Light of 589 nm lies above the direct gap, so the index there is the real part of a complex one, which we haven't tested and which can change fast with the wavelength. The mean index rises by 0.0872 from 656 to 486 nm, for an Abbe number of 19.9, which doesn't count, since the crystal absorbs at or near those wavelengths.", "Sunlight (AM1.5G) offers 42.5 mA/cm² above the band gap of 1.15 eV, of which a film 500 nm thick on a mirror, with no reflection at its front, absorbs 29.5 by direct transitions. With only the radiative loss of a perfect absorber with that gap, a film's efficiency would be 23.0%. That is as uncertain as the absorption near the edge.", "The shift exceeds the gap that it corrects, so the strength of the absorption near the edge is uncertain."]}, "run_times": {"this_property": ["HSE06 single point with band energies (10 atoms, 98 k-points, bands at 2 k-points): 69 s on 16 vCPUs (Intel Xeon).", "r²SCAN single point with independent-particle optics (10 atoms, 168 k-points, 84-point k-mesh for the optics, 121 bands, k·p interpolation between the k-points): 1.8 min on 4 vCPUs (Intel Xeon).", "r²SCAN single point with independent-particle optics (10 atoms, 168 k-points, 1 k-point for the optics, 15 empty bands): 83 s on 4 vCPUs (Intel Xeon).", "Together these used 31 vCPU-minutes."]}}